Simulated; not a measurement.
{"formula": "Sb2Te3", "space_group": "R-3m", "property": "a dopant's or impurity's charge states, levels and formation energy", "of": {"defect": "Pb on Sb's site"}, "series": ["Guests on Sb's site in Sb2Te3 (R-3m)", "Pb on Sb's site in different crystals"], "results": {"r²SCAN+rVV10": {"method": {"name": "r²SCAN+rVV10 supercell at one k-point, searched from several starting structures in PBEsol, corrected for its size, and set against HSE06's band edges, with the energies of the states that are stable or nearly so from a larger supercell of 95 atoms at four k-points", "program": "VASP 6.6.1 for the supercells and the alignment of the band edges, and our DFT code for the host's permittivities, gap in HSE06 and competing phases, with our own scripts for the search, the relaxations and the size correction", "known_error": "As it's run here, 23 levels of single acceptors were 0.20 eV from measured ones on average, or 48% of their mean depth, and mostly too deep. It gave no value for 1 more, which may be the harder ones. For impurities of all sorts it missed our pass mark in Ge, since it lacked over a fifth of the levels and it often mistook the change from one guest to another: 29 levels were 24% of the gap off on average, and mostly too high. The tests of the method as it's run here weren't blind: the calculation, and our rules for which values count, were refined after results on those cases had been seen, though nothing was fitted to them. With earlier builds and no larger supercell, a blind test missed our pass mark on 15 acceptors, whose depths were 0.20 eV from measured ones on average (75% of the mean depth), and mostly too large. Formation energies were checked only for 8 interstitial 3d metals in Si, and were 0.43 eV (16%) from measured ones on average, and mostly too low.", "formation_energies": "They are VASP's, all raised by 0.01 eV, which is our DFT code's difference from it on single points at a charge of −1, each with its own elements. That is because VASP's PAW files here are lighter."}, "values": {"host_band_gap_in_HSE06_eV": 0.43, "stable_charges": [0, -1], "transition_levels": [{"charges": "0/-1", "rests_on": "a hydrogen-like model with r²SCAN's band mass", "above_valence_band_eV": 0.0, "below_conduction_band_eV": 0.43, "kind": "shallow acceptor"}], "formation_energy_with_fermi_level_at_valence_band_top_eV": {"0": 0.11, "-1": 0.11}, "formation_energy_with_fermi_level_in_mid_gap_eV": -0.1, "growth_for_these_energies": {"favours_the_defect": "most", "chemical_potentials_from_elements_at_0_K_eV": {"Pb": -0.97, "Sb": -0.33}, "in_equilibrium_with": ["elemental Te", "solid PbTe from the Materials Project"]}}, "bader_charges": {"method": "Bader's partition of r²SCAN+rVV10's density in our DFT code, on VASP's structures and spins, in units of e. They are usually much smaller than formal charges.", "by_the_cell's_charge": {"−1": {"guest": 0.66, "atom_that_it_replaces": 0.59, "nearest_neighbours": [{"element": "Te", "count": 6, "mean_charge": -0.48, "in_the_perfect_crystal": -0.42}]}}}, "second_code": {"method": "Our DFT code repeated the stable states in r²SCAN+rVV10 as single points on VASP's structures and spins, with its own PAW files and its own energies of the elements. It then searched each for a lower electronic state, with the spin free and the atoms held. The structures, the band edges, any change in a larger supercell and any hydrogen-like estimate are taken from the first calculation, so those aren't checked.", "formation_energy_from_the_elements_in_mid_gap": {"VASP_eV": -0.75, "dft_eV": -0.74, "difference_as_percent": 1.3}, "search_by_charge": {"−1": "It found no state more than 0.05 eV lower."}}}, "HSE06": {"method": {"name": "HSE06 supercell at one k-point, with the atoms relaxed from where r²SCAN+rVV10 left them after a search in PBEsol, and corrected for its size, with r²SCAN+rVV10's changes of energy in a larger supercell of 95 atoms at four k-points", "program": "Our DFT code, after the semilocal runs in VASP 6.6.1, with our own scripts for the search, the relaxations and the size correction", "known_error": "As it's run here, 22 levels of single acceptors were 0.12 eV from measured ones on average, or 29% of their mean depth. It gave no value for 2 more, which may be the harder ones. For impurities of all sorts it missed our pass mark in Ge, since it lacked over a fifth of the levels and it often mistook the change from one guest to another: 30 levels were 24% of the gap off on average, and mostly too high. The tests of the method as it's run here weren't blind: the calculation, and our rules for which values count, were refined after results on those cases had been seen, though nothing was fitted to them."}, "values": {"host_band_gap_eV": 0.47, "stable_charges": [0, -1], "transition_levels": [{"charges": "0/-1", "rests_on": "a hydrogen-like model with r²SCAN's band mass", "above_valence_band_eV": 0.0, "below_conduction_band_eV": 0.47, "kind": "shallow acceptor"}]}}, "DD-RSH-CAM": {"method": {"name": "DD-RSH-CAM supercell at one k-point, with the atoms relaxed from where r²SCAN+rVV10 left them after a search in PBEsol, and corrected for its size, with r²SCAN+rVV10's changes of energy in a larger supercell of 95 atoms at four k-points", "program": "Our DFT code, after the semilocal runs in VASP 6.6.1, with our own scripts for the search, the relaxations and the size correction", "known_error": "As it's run here, 20 levels of single acceptors were 0.53 eV from measured ones on average, or 122% of their mean depth, and mostly too deep. We count that as a miss. It gave no value for 4 more, which may be the harder ones. For impurities of all sorts it missed our pass mark in Ge, since it lacked over a fifth of the levels and it often mistook the change from one guest to another: 30 levels were 23% of the gap off on average, and mostly too high. The tests of the method as it's run here weren't blind: the calculation, and our rules for which values count, were refined after results on those cases had been seen, though nothing was fitted to them."}, "values": {"host_band_gap_eV": 0.28, "stable_charges": [0, -1], "transition_levels": [{"charges": "0/-1", "rests_on": "a hydrogen-like model with r²SCAN's band mass", "above_valence_band_eV": 0.0, "below_conduction_band_eV": 0.28, "kind": "shallow acceptor"}]}}}, "agreement": "The functionals r²SCAN+rVV10, HSE06 and DD-RSH-CAM agree that this defect can turn negative (an acceptor level), and that it is stable at a charge of 0 and −1. A level counts here however deep it is, and needn't dope the crystal. The one level that can be compared is (0/−1): r²SCAN+rVV10, HSE06 and DD-RSH-CAM make it shallow by the same hydrogen-like model, and differ by under 1% of the gap. These results aren't independent: the hybrids start from r²SCAN+rVV10's structures and spins, or from each other's, and try no other charge, and r²SCAN+rVV10 takes HSE06's band edges.", "formation_energy_from_the_elements_in_mid_gap": {"about": "The guest comes from its element at 0 K, and any atom that it replaces returns to its own, so no compound limits their chemical potentials. The Fermi level is in the middle of HSE06's gap, and each method has its own lowest charge there. The elements have r²SCAN's structures and magnetic orders in each method, but for weak moments and moves worth under 0.05 eV, and any change that r²SCAN found in a larger supercell is added in each. Unless it's noted otherwise, the r²SCAN and rev-vdW-DF2 values are VASP's, shifted by our DFT code's difference from it on single points in r²SCAN. The HSE06 value comes from the same code and supercells as its levels, with no dispersion forces. The rev-vdW-DF2 value comes from single points in VASP on r²SCAN's structures and spins, at each charge within 0.5 eV of the lowest in r²SCAN. HSE06's and rev-vdW-DF2's formation energies haven't been checked against measurements.", "r²SCAN+rVV10": {"program": "VASP, shifted towards our DFT code", "charge": -1, "energy_eV": -0.74}, "HSE06": {"program": "our DFT code", "charge": -1, "energy_eV": -0.73, "by_charge_with_fermi_level_at_valence_band_top_eV": {"−1": -0.5}}, "rev-vdW-DF2": {"program": "VASP, shifted towards our DFT code", "charge": -1, "energy_eV": -0.55}, "agreement": {"on_the_sign": "they agree", "spread_eV": 0.19, "spread_as_percent_of_the_mean_size": 28}}, "explaining_quantities": {"about": "These are for the first supercell, and the charges that came out stable, except those whose energy is only an estimate. Each functional relaxes from the last one's structure, and stops once it's predicted to gain under 8 meV more (16 in r²SCAN, after its first step), so distances may be a few hundredths of an Å off its own minimum, or still the last one's. One k-point can split bonds that should be equal, by as much as 6% for a soft centre in a narrow gap, and so a splitting of that size doesn't show a real distortion. A guest's move off its site may be false too. Orbitals are Kohn–Sham ones at the supercell's one k-point, which misses the band edges, and count from that functional's own valence-band top with no correction for the cell's charge, so they aren't transition levels. The nearest atoms needn't all be bonded.", "host_band_edges_on_r²SCAN+rVV10's_structure_with_the_mean_potentials_aligned": {"r²SCAN+rVV10": {"valence_band_top_eV": 0.0, "conduction_band_bottom_eV": 0.26}, "HSE06": {"valence_band_top_eV": -0.16, "conduction_band_bottom_eV": 0.27}}, "host_static_permittivity_in_r²SCAN_principal_values": [32.1, 232.4, 232.4], "r²SCAN+rVV10": {"moments_and_shares": "within VASP's atomic spheres", "nearest_atoms_of_the_replaced_atom_Å": {"Te": [2.98, 3.01, 3.02, 3.16, 3.17, 3.17]}, "by_charge": {"-1": {"no_atom_moved_in_this_functional": true, "nearest_atoms_Å": {"Te": [3.11, 3.13, 3.13, 3.24, 3.25, 3.26]}, "guest_off_its_site_Å": 0.07, "largest_move_of_a_host_atom_Å": 0.17, "the_cell's_moment_μB": 0, "highest_filled_orbital": {"eV": -0.27, "percent_on_the_guest": 2}, "lowest_empty_orbital": {"eV": 0.39, "percent_on_the_guest": 1}}}}, "HSE06": {"moments_and_shares": "Hirshfeld's and Voronoi's, in our DFT code", "nearest_atoms_of_the_replaced_atom_Å": {"Te": [2.97, 3.0, 3.0, 3.15, 3.16, 3.16]}, "by_charge": {"-1": {"nearest_atoms_Å": {"Te": [3.14, 3.15, 3.15, 3.26, 3.26, 3.27]}, "guest_off_its_site_Å": 0.08, "largest_move_of_a_host_atom_Å": 0.21, "the_cell's_moment_μB": 0, "highest_filled_orbital": {"eV": -0.26, "percent_on_the_guest": 1}, "lowest_empty_orbital": {"eV": 0.66, "percent_on_the_guest": 1}}}}, "DD-RSH-CAM": {"moments_and_shares": "Hirshfeld's and Voronoi's, in our DFT code", "nearest_atoms_of_the_replaced_atom_Å": {"Te": [2.97, 3.0, 3.01, 3.16, 3.17, 3.17]}, "by_charge": {"-1": {"nearest_atoms_Å": {"Te": [3.14, 3.16, 3.16, 3.26, 3.27, 3.27]}, "guest_off_its_site_Å": 0.07, "largest_move_of_a_host_atom_Å": 0.2, "the_cell's_moment_μB": 0, "highest_filled_orbital": {"eV": -0.26, "percent_on_the_guest": 1}, "lowest_empty_orbital": {"eV": 0.49, "percent_on_the_guest": 1}}}}}, "structure": {"host": {"relaxed_in": "r²SCAN+rVV10", "relaxed_by": "our DFT code", "cell": {"a": 4.286, "c": 30.922}, "sites": [["Sb", "6c", 0, 0, 0.3973], ["Te", "3a", 0, 0, 0], ["Te", "6c", 0, 0, 0.2145]], "starting_structure": "a measured one from the Crystallography Open Database"}, "defect_in_r²SCAN+rVV10": {"supercell_vectors_Å": [[10.716, -3.712, 0.0], [-4.286, 2.475, -10.307], [0.0, 14.849, 0.0]], "the_16_nearest_atoms_from_the_guest_by_charge_Å": {"-1": [["Te", 2.24, -1.31, 1.72], ["Te", -2.27, -1.3, 1.72], ["Te", -0.03, 2.62, 1.72], ["Te", 2.17, 1.23, -2.07], ["Te", -0.01, -2.52, -2.06], ["Te", -2.19, 1.24, -2.08], ["Sb", 2.12, 3.68, -0.05], ["Sb", -2.13, 3.69, -0.04], ["Sb", -4.28, -0.06, -0.04], ["Sb", 4.29, -0.06, -0.03], ["Sb", 2.15, -3.72, -0.03], ["Sb", -2.17, -3.72, -0.02], ["Sb", 0.0, 2.45, -4.0], ["Sb", 2.14, -1.25, -3.99], ["Sb", -2.15, -1.26, -4.0], ["Te", 4.25, 2.46, 1.64]]}}}, "notes": {"on all the methods": ["Charges from +1 to −1 were calculated, in a supercell of 50 atoms whose images lie 11.3 Å apart. There, at one mean-value k-point, away from Γ, VASP relaxed 19 defect structures with PBEsol, and then, with r²SCAN+rVV10, the best at each charge that the defect held. A relaxation stops, often at its first step in the second functional, once it is predicted to gain under 4 meV more in the first or 8 meV in the second (16 after its first step), and that gain is counted. One that runs out of steps may have up to 50 meV left. The size correction (after Kumagai and Oba) uses a static permittivity of 32 to over 200 by axis. Across a direct gap of only 0.29 eV that permittivity may be too large, and so the correction too small. It may also be unconverged. Of the structures in PBEsol, 4 began from random distortions, at a charge of −1. Where PBEsol left other forms near the best there, the lowest few were relaxed in r²SCAN+rVV10 too. That stage found no clearly lower state that is counted.", "Spin–orbit coupling is left out, and could move a level in the 6p shell of Pb by half an eV or more, though hardly one in its 6s shell.", "Only the nearest neighbours are listed, so longer bonds may be left out.", "Every value leaves out spin–orbit coupling, which in r²SCAN+rVV10 narrows the host's gap by 0.16 eV (59%).", "The host was relaxed with its symmetry kept. On a coarser k-mesh that both codes took, VASP's gap with the supercell's PAW files differs from our DFT code's in HSE06 by −0.080 eV (−18.4%), and in DD-RSH-CAM by −0.078 eV (−27.9%). The conduction-band bottom is set by our DFT code's gap, so depths below it from VASP's cells would change by as much against VASP's own.", "DD-RSH-CAM's share of exact exchange comes from the electronic permittivity in r²SCAN, and wasn't made self-consistent. Fitted to the screening in the random-phase approximation on r²SCAN's bands, its inverse range is 1.18 Å⁻¹.", "Spin–orbit coupling closes the host's gap in r²SCAN, or nearly does, and may invert its bands, so that gap's change may understate how far the edges move.", "The search can still miss a lower structure. In 91 settled defects of a random sample, twelve further random starting structures at each charge that they held lowered the least energy at some Fermi level by over 0.1 eV in 11, in r²SCAN's first supercell. The median of those falls was 0.4 eV (17% of the gap), and the largest 1.9 eV. Counting unstable charges too, 27 of 424 states fell by over 0.1 eV. This record's values include no such further random structures.", "To scale any error here, 0.1 eV is 23% of this crystal's gap in HSE06. The tests and other runs of ours that the methods' notes cite mostly used earlier builds of the programs."], "on r²SCAN+rVV10": ["Aligned by the mean electrostatic potential, HSE06's valence-band top lies 0.16 eV below r²SCAN+rVV10's, and its conduction-band bottom 0.02 eV above r²SCAN+rVV10's, whose gap is 0.26 eV with the supercell's settings. Unless it is said below, a deep level stays put while those edges move, so its depth changes by that edge's shift.", "With r²SCAN+rVV10, VASP also relaxed the states that are stable or nearly so in a larger supercell, of 95 atoms whose images lie 14.9 Å apart, and corrected them likewise. That changed their energies by +0.02 eV at −1. In that cell they and the perfect crystal were last relaxed with four k-points in place of one, which by itself changed their energies by up to 0.01 eV. The results include those changes, while the structures are the first cell's. Any other charge takes the change of the nearest one that was repeated. Counting from the valence-band top, the first cell alone gave (0/−1) shallow, under 0.01 eV from the valence-band top by a hydrogen-like model.", "The level (0/−1) is shallow: no deeper state of its hole was found by a search that began in PBEsol, and a hydrogen-like model with a calculated band mass of 0.13 free-electron masses binds it by under 0.01 eV.", "At a charge of −1, it has 6 Te at 3.11 to 3.26 Å, where Sb had 6 Te at 3.00 to 3.17 Å.", "With the Fermi level less than 0.32 eV below the conduction-band bottom its energy is below zero, so it would form until it had pushed the Fermi level back.", "The chemical potentials rest on energies at 0 K in r²SCAN+rVV10, by our DFT code, of the elements, the host and any competing phases, each relaxed within its symmetry and searched for lower magnetic states in small cells. Those phases were picked from lists of known and predicted crystals by earlier calculations and learned potentials' estimates, so one may have been missed. Unmeasured cells that seem to be only the host with a little of the guest weren't counted."], "on HSE06": ["Our DFT code then relaxed the perfect cell and two of the defect's structures in HSE06, on the same lattice but without dispersion forces. The perfect cell's atoms moved by up to 0.03 Å, which gained 0.04 eV, and the defect's structures were given the same moves beforehand. The valence-band top and the gap of 0.47 eV are HSE06's by our DFT code for the crystal's own cell, whose atoms were relaxed likewise, but on a k-mesh and with its symmetry kept. That widened the gap by 0.04 eV.", "At each structure's end our DFT code searched for a lower electronic state, with the net spin free. The atoms were held in that search, so it can miss a state that is lower only once they have moved. For the states that count it found none more than 0.03 eV lower.", "With r²SCAN+rVV10, VASP also relaxed the states that are stable or nearly so in a larger supercell, of 95 atoms whose images lie 14.9 Å apart, and corrected them likewise. That changed their energies by +0.02 eV at −1. In that cell they and the perfect crystal were last relaxed with four k-points in place of one, which by itself changed their energies by up to 0.01 eV. HSE06 wasn't run in that cell, and its energies at those charges are given the same changes. Any other charge takes the change of the nearest one that was repeated.", "As the Fermi level rises through the gap, the defect's charge goes from 0 to −1. (0/−1) is shallow: no deeper state of its hole was found, and a hydrogen-like model with a calculated band mass of 0.13 free-electron masses binds it by under 0.01 eV. No positive state was found to be stable in the gap.", "Counting from the valence-band top, the study from r²SCAN+rVV10's energies, in HSE06's gap of 0.43 eV on r²SCAN's structure, has (0/−1) shallow, under 0.01 eV from the valence-band top by a hydrogen-like model.", "At a charge of −1, it has 6 Te at 3.14 to 3.27 Å, where Sb had 6 Te at 2.99 to 3.16 Å.", "In HSE06 some of the charge is in a band at a charge of 0, so that state is left out.", "The defect's own relaxation in HSE06 gained 0.01 eV at −1.", "These further numbers aren't settled. A state at a charge of 0 isn't counted, since some of the charge is in a band. If it is counted, then by HSE06's own states, at 0 and −1, (0/−1) lies 0.15 eV inside the valence band. The energy of so spread a hole depends on the cell. At its one k-point, the perfect crystal's highest filled level lies 0.29 eV below the valence-band top, and the hole gains up to 0.08 eV by exchange with itself.", "A shallow level's depth isn't the hybrid's own, since the model takes the mass and permittivity that the study in r²SCAN used."], "on DD-RSH-CAM": ["Our DFT code then relaxed the perfect cell and two of the defect's structures in DD-RSH-CAM, on the same lattice but without dispersion forces. The perfect cell's atoms moved by up to 0.01 Å, which gained 0.00 eV, and the defect's structures were given the same moves beforehand. The valence-band top and the gap of 0.28 eV are DD-RSH-CAM's by our DFT code for the crystal's own cell, whose atoms were relaxed likewise, but on a k-mesh and with its symmetry kept. That hardly changed the gap. DD-RSH-CAM's share of exact exchange falls from 100% at short range to 3% at long range, which is the inverse of the crystal's electronic permittivity, and is half way between at 0.4 Å.", "At each structure's end our DFT code searched for a lower electronic state, with the net spin free. The atoms were held in that search, so it can miss a state that is lower only once they have moved. For the states that count it found none more than 0.03 eV lower.", "With r²SCAN+rVV10, VASP also relaxed the states that are stable or nearly so in a larger supercell, of 95 atoms whose images lie 14.9 Å apart, and corrected them likewise. That changed their energies by +0.02 eV at −1. In that cell they and the perfect crystal were last relaxed with four k-points in place of one, which by itself changed their energies by up to 0.01 eV. DD-RSH-CAM wasn't run in that cell, and its energies at those charges are given the same changes. Any other charge takes the change of the nearest one that was repeated.", "As the Fermi level rises through the gap, the defect's charge goes from 0 to −1. (0/−1) is shallow: no deeper state of its hole was found, and a hydrogen-like model with a calculated band mass of 0.13 free-electron masses binds it by under 0.01 eV. No positive state was found to be stable in the gap.", "Counting from the valence-band top, the study from r²SCAN+rVV10's energies, in HSE06's gap of 0.4 eV, has (0/−1) shallow, under 0.01 eV from the valence-band top by a hydrogen-like model.", "At a charge of −1, it has 6 Te at 3.14 to 3.27 Å, where Sb had 6 Te at 2.99 to 3.17 Å.", "In DD-RSH-CAM some of the charge is in a band at a charge of 0, so that state is left out.", "The defect's own relaxation in DD-RSH-CAM gained 0.01 eV at −1.", "These further numbers aren't settled. A state at a charge of 0 isn't counted, since some of the charge is in a band. If it is counted, then by DD-RSH-CAM's own states, at 0 and −1, (0/−1) lies 0.20 eV inside the valence band. The energy of so spread a hole depends on the cell. At its one k-point, the perfect crystal's highest filled level lies 0.30 eV below the valence-band top, and the hole gains up to 0.05 eV by exchange with itself.", "A shallow level's depth isn't the hybrid's own, since the model takes the mass and permittivity that the study in r²SCAN used."]}, "run_times": ["HSE06 single point, with a search for lower states, in our DFT code (50 atoms): 193 s on 8 vCPUs (AMD EPYC).", "HSE06 relaxation, with a search for lower states, in our DFT code, 3 runs (50 atoms): 161 to 426 s each on 8 vCPUs (AMD EPYC, Intel Xeon).", "HSE06 band edges of the host in our DFT code (5 atoms): 8 s on 16 vCPUs (AMD EPYC).", "HSE06 relaxation of the host's own cell in our DFT code (5 atoms): 22 s on 8 vCPUs (Intel Xeon).", "HSE06 band edges of the host in our DFT code (5 atoms): 18 s on 8 vCPUs (Intel Xeon).", "DD-RSH-CAM single point, with a search for lower states, in our DFT code (50 atoms): 222 s on 8 vCPUs (AMD EPYC).", "DD-RSH-CAM relaxation, with a search for lower states, in our DFT code, 3 runs (50 atoms): 157 to 1,016 s each on 8 vCPUs (AMD EPYC, Intel Xeon).", "DD-RSH-CAM band edges of the host in our DFT code (5 atoms): 7 s on 16 vCPUs (AMD EPYC).", "DD-RSH-CAM relaxation of the host's own cell in our DFT code (5 atoms): 43 s on 8 vCPUs (Intel Xeon).", "DD-RSH-CAM band edges of the host in our DFT code (5 atoms): 16 s on 8 vCPUs (AMD EPYC).", "HSE06 single point of a reference in our DFT code, 2 runs (1 to 2 atoms): 15 to 18 s each on 8 vCPUs (AMD EPYC).", "r²SCAN+rVV10 single point, with a search for lower states, in our DFT code, 2 runs (50 atoms): 54 to 90 s each on 8 vCPUs (AMD EPYC, Intel Xeon).", "r²SCAN+rVV10 single point of a reference in our DFT code, 2 runs (1 to 2 atoms): 2 to 6 s each on 8 vCPUs (AMD EPYC, Intel Xeon)."]}